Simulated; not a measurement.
{"formula": "La3Mg3Al8", "space_group": "Immm", "property": "optical response and colour of a metal", "method": {"name": "r²SCAN", "program": "dft", "known_error": "In our tests on 21 metals, its reflectance near 633 nm missed the measured one by 4 percentage points in the median, but by 19 to 28 in copper, TiN and AuAl₂, and in an earlier test by 38 in VN."}, "notes": ["The spectrum is that of independent particles, without local fields or spin–orbit coupling. The free electrons' damping isn't calculated, but taken as 0.1 eV. The transitions between bands are smeared by 0.1 eV, and their lifetimes, which would smooth peaks and dips, are left out.", "A reflectance is a flat surface's at normal incidence, and the colour is that of its mirror reflection in daylight. They and ε are means over polarisations. The film is free-standing and has that mean ε, and the sunlight is AM1.5G. The sphere is far smaller than the wavelength, and a value for a range is a mean over photon energy.", "r²SCAN misplaces the f levels of La, so the transitions from or to them are unreliable.", "The lowest plasmon is taken as the first energy at which ε₁ rises through zero with an ε₂ under 2, or under 5 if that zero is sharp. The strongest peak of energy loss can lie far higher. Over 8 eV ε₁ often grazes zero, so the plasmon can be many eV wide, and another zero could have counted. Its energy hasn't been tested against measurement."], "structure": {"cell": {"a": 4.503, "b": 10.101, "c": 13.848}, "sites": [["La", "2a", 0, 0, 0], ["La", "4i", 0, 0, 0.3016], ["Mg", "2d", 0.5, 0, 0.5], ["Mg", "4h", 0, 0.2074, 0.5], ["Al", "8l", 0, 0.2738, 0.1463], ["Al", "8l", 0, 0.3679, 0.3372]], "relaxed_in": "r²SCAN", "starting_structure": "a calculated one from the Alexandria database"}, "values": {"unscreened_plasma_energy_of_free_electrons_eV": 2.89, "least_unscreened_plasma_energy_over_polarisations_eV": 2.23, "polarisation_of_plasmon_and_onset": "along b", "lowest_plasmon_eV": 12.81, "interband_onset_eV": null, "reflectance_percent": {"450 nm": 63, "550 nm": 60, "633 nm": 60, "650 nm": 60}, "permittivity_at_633_nm": {"ε1": -1.5, "ε2": 28}, "interband_ε2": {"0.5 eV": 65, "0.75 eV": 47, "1 eV": 41, "1.25 eV": 37, "1.5 eV": 32, "2 eV": 28, "3 eV": 16, "5 eV": 6.0}, "plasmonic_quality_−ε1/ε2_at_633_nm": 0.05, "colour_CIELAB": {"L*": 82, "a*": 0, "b*": -2, "C*": 2}, "sunlight_absorbed_by_an_opaque_piece_percent": 38, "daylight_through_a_10_nm_film_percent": 16, "width_of_hyperbolic_range_eV": 0.0, "absorption_of_a_small_sphere_in_water_um2_per_um3": {"400 to 700 nm": 12, "700 to 1350 nm": 4.1}, "mean_interband_ε2_from_800_to_2500_nm": 42}, "ground_state": {"method": "r²SCAN", "program": "dft", "energy_above_hull_meV_per_atom": 13, "magnetic_order": "none"}, "notes_on_the_results": {"notes": ["The free electrons' plasma energy is 2.89 eV (3.1 along a, 3.3 along b and 2.2 along c). The plasmon is given for light polarised along b, where the crystal conducts best. That polarisation's ε₁ first rises through zero at 0.66 eV, but with an ε₂ of 47 that is too damped to count as a plasmon. The lowest zero that is sharp, or has little loss, is the plasmon at 12.81 eV.", "For light polarised along b, the ε₂ of the transitions between bands is already over 1 at 0.3 eV, the lowest energy that is looked at, so no onset is given. A clear window, in which it stays under 1 just above the plasmon, is looked for only where the plasmon lies under 5 eV.", "At 633 nm, by axis, ε is 0.81 + 28i along a, −0.75 + 29i along b and −4.6 + 27i along c. Depending on the polarisation, it reflects 59% along a, 60% along b and 62% along c, a contrast of 3 points.", "The absorption of a small sphere of it in water has no strong, clear peak between 0.5 and 5 eV, but rises to 83 μm² per μm³ by 5 eV. The sphere's plasmon needs ε₁ near −3.5 and a small ε₂.", "From 0.32 eV to 0.80 eV, ε₁ is negative for one polarisation and positive for another, and that is the widest of several such stretches. But to count as hyperbolic it has to be larger in size than ε₂ in both, and no such range is 0.05 eV wide. Within that stretch it comes nearest at 0.60 eV, where ε is −6.9 + 65i along a, −8.2 + 50i along b and 6.6 + 65i along c."]}, "run_times": {"this_property": ["r²SCAN single point with independent-particle optics (14 atoms, 288 k-points, 144-point k-mesh for the optics, 170 bands, k·p interpolation between the k-points): 46 s on 16 vCPUs (AMD EPYC)."]}}